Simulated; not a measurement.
{"material": "amorphous Bi₅₉Nb₄₁ oxide", "nominal_atomic_percent": {"Bi": 20.27, "Nb": 14.09, "O": 65.64}, "how_its_cells_were_made": "The learned potential PET-MAD-S 1.6 cooled 6 melts of about 99 atoms (starting temperature 3700 to 4300 K) at 82 to 94 K/ps, with its pressure corrected to DFT's, to 45% of their starting temperature, and then to 300 K in a few ps. VASP, in r²SCAN+rVV10 without spin, then relaxed each glass's atoms and volume at 0 K. Springs kept the hot anions from pairing. So fast a quench leaves more disorder than a real glass has, and the composition may really crystallise or unmix.", "cell": "Number 4 of 6. One cell's values scatter about the glass's.", "atoms_in_the_cell": {"Bi": 20, "Nb": 14, "O": 65}, "structure": {"method": "A learned potential's quench, last relaxed in r²SCAN+rVV10 by our DFT code.", "cubic_cell_side_angstrom": 11.383, "positions_angstrom": {"Bi": [[0.75, 7.91, 5.84], [7.72, 2.98, 4.45], [4.3, 1.19, 3.17], [7.24, 3.19, 9.65], [2.98, 4.31, 3.53], [10.87, 3.95, 0.57], [4.66, 7.61, 1.97], [8.67, 5.27, 7.19], [10.76, 7.06, 10.46], [7.84, 7.36, 4.62], [3.38, 4.42, 10.74], [4.97, 0.2, 10.3], [0.74, 3.65, 8.76], [6.65, 8.37, 9.85], [2.05, 1.59, 6.04], [1.32, 6.83, 1.99], [10.3, 10.82, 4.39], [1.11, 10.41, 8.69], [1.2, 0.82, 0.33], [6.98, 0.57, 7.15]], "Nb": [[10.03, 1.72, 6.95], [9.01, 10.99, 10.25], [5.79, 3.54, 1.4], [6.14, 10.08, 4.13], [3.01, 7.93, 10.25], [4.91, 3.61, 6.88], [9.37, 8.92, 7.7], [2.11, 10.36, 2.92], [7.64, 0.41, 1.66], [4.04, 9.74, 7.01], [3.54, 6.74, 7.13], [11.18, 4.81, 4.6], [7.67, 5.84, 0.69], [8.76, 8.63, 1.74]], "O": [[10.93, 8.13, 8.18], [4.29, 10.41, 3.27], [8.9, 1.26, 2.51], [3.2, 6.66, 0.36], [3.75, 3.67, 1.48], [7.46, 9.67, 5.33], [1.7, 2.97, 10.55], [6.06, 1.52, 1.21], [0.95, 9.71, 4.29], [2.31, 11.25, 10.18], [8.3, 1.13, 11.09], [2.33, 0.7, 4.13], [8.83, 8.92, 9.71], [2.48, 10.93, 7.01], [10.82, 11.15, 10.43], [0.16, 1.68, 8.23], [4.02, 2.57, 5.5], [8.52, 2.02, 8.07], [5.79, 5.57, 1.34], [9.9, 4.16, 3.55], [6.01, 1.55, 8.94], [6.45, 2.37, 6.14], [10.25, 6.04, 5.86], [0.64, 6.59, 4.15], [4.41, 5.35, 6.16], [5.0, 8.09, 7.37], [7.44, 5.92, 10.26], [9.59, 5.6, 0.64], [3.02, 8.24, 5.9], [9.37, 8.74, 3.49], [8.19, 7.49, 7.31], [6.41, 4.28, 7.97], [4.44, 8.97, 10.83], [8.91, 10.37, 0.79], [5.32, 3.42, 10.81], [5.92, 3.48, 3.29], [4.9, 10.56, 8.45], [2.68, 8.72, 2.18], [5.87, 8.12, 3.9], [0.76, 5.54, 11.29], [2.67, 8.83, 8.49], [7.62, 3.86, 0.94], [3.28, 6.35, 3.06], [1.22, 3.67, 5.1], [10.32, 8.1, 0.89], [7.17, 9.94, 2.36], [3.68, 3.36, 8.16], [9.14, 10.88, 8.23], [5.05, 10.7, 5.73], [10.37, 3.93, 9.83], [10.09, 9.47, 6.04], [1.2, 8.31, 10.63], [0.63, 10.7, 1.86], [1.77, 6.23, 6.99], [8.05, 6.84, 2.47], [10.17, 3.45, 6.29], [7.59, 5.01, 5.4], [7.3, 7.91, 0.47], [1.07, 4.64, 2.61], [6.84, 10.47, 10.38], [6.58, 0.56, 3.6], [11.34, 0.72, 5.81], [2.96, 0.41, 1.55], [8.8, 0.9, 5.67], [3.6, 6.45, 9.1]]}}, "density": {"method": "The volume that VASP's r²SCAN+rVV10 gave after the learned potential's quench.", "known_error": "It was 4% from the measured density (root mean square) in 45 oxide glasses and dense films.", "g_per_cm3": 7.34}, "thermal_conductivity": {"method": "Calculated by the harmonic theory of Allen and Feldman, in r²SCAN+rVV10 without spin, by our plane-wave PAW DFT code. That relaxed the cell's atoms again at its volume, to 0.003 eV/Å, and found its force constants by perturbation theory, at 500 eV and Γ. They were interpolated to 4×4×4 wavevectors, with the long-ranged forces of the Born charges. A mode's diffusivity sums its couplings to the others by the heat flux, and we gave that sum's delta function a Gaussian's standard deviation of 0.93 meV, which is four spacings of the lower half of the modes. The modes have Bose–Einstein statistics, and the structure is frozen at every temperature. Anharmonicity, the long free paths of sound waves, any electrons' heat and a film's interfaces are left out.", "known_error": "It usually reads low, and it failed its check on films. For about 55 bulk oxide glasses at room temperature, it gave a median 0.8 of the measured value, and 0.65 to 1.1 for eight in ten. About a quarter of those were measured as diffusivities, which we multiplied by our own heat capacities. For 19 oxide and nitride films the median was 0.8 too, but that range was 0.5 to 1.6, and it predicted the changes between one laboratory's films no better than assuming none. In–Zn and In–Ga–Zn oxides read 0.45 to 0.75, and no oxide of Hf or Zr could be checked. Other temperatures are nearly unchecked, and the cold values can be much lower still, as Si₃N₄'s was at 100 K.", "cautions": ["Some of these results are doubtful; see the notes after them."], "at_300_k_w_per_m_k": 0.613, "along_x_y_and_z_at_300_k_w_per_m_k": [0.617, 0.61, 0.611], "by_temperature_w_per_m_k": {"100 K": 0.325, "150 K": 0.433, "200 K": 0.513, "250 K": 0.571, "300 K": 0.613, "400 K": 0.665, "500 K": 0.694, "600 K": 0.711}, "notes_on_the_results": {"cautions": ["In this cell, some interpolated modes away from Γ are imaginary, and are left out."]}}, "dielectric_response": {"method": "Perturbation theory in r²SCAN+rVV10 by our DFT code, on a shifted 2×2×2 mesh, with the ions' part from the harmonic modes at Γ. One soft mode can dominate that part in a cell.", "known_error": "These weren't themselves checked against measurements. In 356 oxide cells both constants were a median 2% above those of a method in VASP, whose static constant erred by about 25% against measured oxides. That one was 1.6 to 1.8 times too high for five of nine films with much La or Zr, and only 0.4 to 0.6 of the four highest measured constants, those of Nb₂O₅, SrTa₂O₆, LaLuO₃ and a bismuth borate.", "electronic_dielectric_constant": 5.33, "static_dielectric_constant": 36.6, "mean_born_charges_e": {"Bi": 4.45, "Nb": 5.88, "O": -2.64}}, "run_times": ["r²SCAN+rVV10 relaxation, perturbation theory with a field and Allen–Feldman sums in our DFT code (99 atoms): 654 s on 16 vCPUs (AMD EPYC)."]}